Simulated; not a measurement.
{"formula": "Cu2HgGeS4", "space_group": "Pmn2_1", "property": "point defect", "of": {"defect": "F on S's site", "site": ["S", "4b", 0.2297, 0.8446, 0.1382]}, "method": {"name": "r²SCAN supercell at one k-point, searched from several starting structures in PBEsol, corrected for its size, and set against HSE06's band edges", "program": "VASP 6.6.1, with our DFT code for the band edges and the permittivity, and pydefect 0.10.1 for the correction", "known_error": "Twenty donors' levels were 0.15 eV from measured ones on average, but the seven deeper than 0.1 eV were 0.4 off and the worst 1.4; formation energies were 0.5 eV off for Schottky and Frenkel pairs, nearly all in halides, and a like calculation of neutral oxygen vacancies was 0.8 eV off."}, "notes": ["Charges from +1 to −3 were calculated, in a supercell of 64 atoms whose images lie 11.9 Å apart. There, at one mean-value k-point, away from Γ, VASP relaxed 21 defect structures with PBEsol, and then, with r²SCAN, the best at each charge that the defect held. A relaxation stops, often at its first step in the second functional, once it is predicted to gain under 4 meV more in the first or 8 meV in the second, and that gain is counted. One that runs out of steps may have up to 50 meV left. The size correction (after Kumagai and Oba) uses a static permittivity of 11.6 to 15.2 by axis, from our DFT code's perturbation theory with r²SCAN. That functional gives this crystal a direct gap of only 0.36 eV, so the permittivity is a rough one, from a coarse k-mesh that avoids the points of high symmetry. Of three sites it is on the one that is lowest at a charge of +1, by 0.11 and 0.28 eV in PBEsol. Its other charges were started only there, and on another site its levels may differ.", "F₂ is taken as no richer than at 1000 K and 1 bar, and all else is at 0 K.", "Only the nearest neighbours are listed, so longer bonds may be left out.", "The remaining notes are on the crystal's structure and ground state.", "r²SCAN puts Cu's and Ag's filled d levels too high, so such a compound's gap is typically 0.6 to 1.1 eV too narrow, and can close."], "caution": "Some of these results are doubtful; see the notes after them.", "structure": {"cell": {"a": 7.704, "b": 6.544, "c": 6.316}, "sites": [["Cu", "4b", 0.2495, 0.1698, 0], ["Hg", "2a", 0, 0.3448, 0.4947], ["Ge", "2a", 0, 0.6776, 0.0033], ["S", "2a", 0, 0.3432, 0.091], ["S", "2a", 0, 0.7088, 0.6479], ["S", "4b", 0.2297, 0.8446, 0.1382]], "relaxed_in": "r²SCAN", "starting_structure": "a calculated one from the Materials Project"}, "values": {"host_band_gap_eV": 1.19, "stable_charges": [1, -1], "transition_levels": [{"charges": "+1/-1", "above_valence_band_eV": 1.01, "below_conduction_band_eV": 0.17}], "formation_energy_with_fermi_level_at_valence_band_top_eV": {"+1": 0.37, "-1": 2.4, "-2": 4.01}, "formation_energy_with_fermi_level_in_mid_gap_eV": 0.96, "growth_for_these_energies": {"favours_the_defect": "most", "chemical_potentials_from_elements_at_0_K_eV": {"F": -3.22, "S": -0.48}, "in_equilibrium_with": ["elemental Hg", "solid GeS₂ from the Materials Project", "solid HgS from the Materials Project", "solid Hg₃GeS₂F₆ from Alexandria"]}}, "ground_state": {"method": "r²SCAN", "program": "our DFT code", "energy_above_hull_meV_per_atom": 1, "magnetic_order": "none"}, "notes_on_the_results": {"notes": ["Aligned by the mean electrostatic potential, HSE06's valence-band top lies 0.65 eV below r²SCAN's, and its conduction-band bottom 0.15 eV above r²SCAN's, whose gap is 0.38 eV with the supercell's settings. These values leave out spin–orbit coupling, which narrows the ground state's gap by 0.02 eV. Unless it is said below, a deep level stays put while those edges move, so its depth changes by that edge's shift.", "The level (+1/−1) takes more than one electron at once (negative U), and there the charge 0 lies 0.16 eV higher by a hydrogen-like estimate.", "At a charge of +1, it has 1 Ge at 1.78 Å, where S had 1 Ge at 2.25 Å, 2 Cu at 2.30 Å and 1 Hg at 2.59 Å (of which 2 Cu are now 3.22 to 3.30 Å away and 1 Hg is now 3.13 Å away), and lies 0.6 Å off the site. At a charge of −1, it has 2 Cu at 2.14 to 2.30 Å and 1 Ge at 2.20 Å, where S had 1 Ge at 2.25 Å, 2 Cu at 2.30 Å and 1 Hg at 2.59 Å (of which 1 Hg is now 2.94 Å away), and lies 1.0 Å off the site, and one Hg atom has moved 0.8 Å towards the defect's site.", "These energies put the crystal 1 meV per atom above its competing phases of other formulas, which is within the functional's error, so it is taken as level with them, which narrows the chemical potentials' range or fixes them.", "With the Fermi level at the valence-band top, the formation energy is 5.83 eV at a charge of −3. By these runs that charge is never stable, and in a larger cell the defect may not keep it.", "Another form of this crystal is 2 meV per atom lower, so this one may be unstable to a distortion that this supercell can't hold."]}, "run_times": {"this_property": ["Our DFT code, r²SCAN single point (16 atoms, 36 k-points): 14 s on 4 vCPUs (AMD EPYC).", "Our DFT code, HSE06 single point with band energies (16 atoms, 54 k-points, bands at 1 k-point): 3.7 min on 16 vCPUs (AMD EPYC).", "Our DFT code, r²SCAN single point with band energies (16 atoms, 64 k-points, bands at 4 k-points): 24 s on 4 vCPUs (AMD EPYC).", "Our DFT code, r²SCAN DFPT permittivity and Born charges with their ground state (16 atoms, 36 k-points): 5.1 min on 16 vCPUs (AMD EPYC).", "Our DFT code, r²SCAN DFPT Γ-point phonons with their ground state (16 atoms, 36 k-points): 39 min on 16 vCPUs (AMD EPYC).", "pydefect, finite-size charge corrections, 22 runs: 1 to 3 s each on 4 vCPUs, summing to 43 s.", "Its runs, timed or not, include those on the perfect crystal, and any on an element, but not those behind its hull of competing phases."]}}